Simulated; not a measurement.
{"material": "amorphous Zn₇₆Sn₂₄ oxide", "family": "amorphous oxide semiconductors", "design": {"base": "Zn", "second": "Sn", "second_percent": 24, "third": null, "third_percent": 0, "fourth": null, "fourth_percent": 0}, "nominal_atomic_percent": {"O": 55.36, "Sn": 10.71, "Zn": 33.93}, "method": "One cell of this glass, which learned potentials quenched from the melt and DFT then relaxed. One cell's values scatter about the glass's. Springs kept the hot anions from pairing. So fast a quench leaves more disorder than a real glass has, and the composition may really crystallise or unmix. VASP then calculated the cells in r²SCAN+rVV10 at one k-point, without spin. A cell counts as relaxed if no force is over 0.15 eV/Å. A learned potential proposes how the ions follow a strain or a field, and directions in which it slides are pinned. That can leave one cell's modulus a fifth too high. The moduli are Voigt's averages, an upper bound. Neighbours are counted within 1.32 times the cation's usual distance to its three nearest anions, and their means are over the cations. The mean bond length averages each kind of bond's median. The formation energy is from the elements' crystals and molecules, whose runs had their own cutoff and k-meshes, with no correction. The electrons' responses are plain r²SCAN's. ε∞ is from our DFT code, by perturbation theory on a 3×3×3 mesh, with the cells as VASP had relaxed them. The ions' part of κ is VASP's, with Born charges from a finite field at one k-point. The spectrum is VASP's, of independent electrons on a 3×3×3 mesh, with the empty bands raised by HSE06's shift. Tauc's line is fitted where α is 30,000 to 200,000 per cm, and no gap is given where it ends well below the cells' lowest transitions. The index is at 633 nm, from our DFT code's ε∞, with that spectrum's dispersion.", "check_against_measurements": {"summary": "Against measurements on dense films and bulk glasses of oxides and oxynitrides, this method's mean error, and its root-mean-square error in a change, were: density 1% low and 5% (45 cases); Young's modulus 18% low and 21% (29 cases); index 1% high and 3% (34 cases); dielectric constant κ 3% low and 37% (76 cases); Tauc gap 13% low and 23% (31 cases, and 1 with no value). Over amorphous materials of all sorts, they were 1% high and 2% for 50 bond lengths, and 1% high and 13% for 53 coordination numbers. No formation energy or thermal conductivity was compared. Those cases had ε∞ from VASP's finite field at one k-point, so the index and κ with our DFT code's ε∞ haven't been compared with measurements.", "properties": {"density": {"bar": "met", "least_change_taken_as_resolved": "12%"}, "Young's modulus": {"bar": "missed, with an error in a change of 21% (23% among films), against a bar of 11% and 64% for predicting no change", "least_change_taken_as_resolved": "26%"}, "refractive index": {"bar": "missed, with an error in a change of 4.1% among films, against a bar of 3.5% and 19% for predicting no change", "least_change_taken_as_resolved": "7%"}, "dielectric constant κ": {"bar": "missed, with an error in a change of 37% (45% among films), against a bar of 15% and 90% for predicting no change", "least_change_taken_as_resolved": "57%"}, "mean bond length": {"bar": "missed, with an error in a change of 2.7% among films, against a bar of 2% and 22% for predicting no change", "least_change_taken_as_resolved": "4%"}, "mean coordination number": {"bar": "missed, with an error in a change of 13% (15% among films), against a bar of 10% and 69% for predicting no change", "least_change_taken_as_resolved": "17%"}}}, "atoms_in_the_cell": {"O": 57, "Sn": 11, "Zn": 35}, "density_g_per_cm3": 6.077, "youngs_modulus_gpa": 120.011, "mean_coordination": 4.609, "mean_bond_length_angstrom": 2.013, "formation_energy_ev_per_atom": -1.635, "static_dielectric_constant": 14.858, "refractive_index": 2.148, "bulk_modulus_gpa": 112.771, "shear_modulus_gpa": 45.368, "electronic_dielectric_constant": 4.345, "hse06_gap_between_levels_at_gamma_ev": 2.457, "failures": [], "structure_from_the_learned_potential": {"cubic_cell_side_angstrom": 10.772, "positions_angstrom": {"O": [[10.6, 4.676, 4.851], [0.597, 10.082, 5.042], [2.895, 7.961, 5.399], [9.925, 3.911, 7.332], [2.561, 9.027, 0.16], [3.618, 2.575, 1.088], [3.505, 1.221, 4.125], [8.35, 2.236, 1.772], [7.127, 8.772, 8.196], [1.084, 3.398, 1.38], [0.257, 7.238, 6.075], [3.123, 10.415, 7.134], [4.741, 0.081, 9.576], [8.591, 3.85, 9.827], [9.68, 7.509, 3.72], [7.295, 8.236, 2.076], [9.283, 1.342, 6.467], [3.278, 5.504, 0.509], [0.391, 2.101, 3.749], [5.296, 6.726, 7.477], [4.582, 5.586, 5.091], [10.259, 6.978, 8.46], [0.157, 9.907, 7.814], [1.457, 9.057, 2.736], [1.461, 6.387, 3.394], [1.253, 2.247, 6.611], [6.253, 4.839, 1.634], [8.502, 9.048, 5.834], [9.304, 10.212, 2.79], [4.764, 10.473, 1.894], [1.32, 3.683, 9.363], [8.163, 6.159, 6.78], [4.016, 3.363, 9.138], [7.108, 1.731, 8.532], [6.326, 7.883, 4.974], [5.83, 2.726, 3.653], [8.488, 2.696, 4.42], [1.775, 0.66, 9.493], [2.931, 4.116, 3.618], [6.036, 5.166, 9.711], [4.555, 7.278, 2.522], [7.356, 10.766, 10.761], [2.703, 7.92, 8.541], [5.964, 0.397, 6.517], [5.083, 8.028, 10.405], [6.916, 10.555, 3.95], [6.693, 3.893, 6.749], [10.148, 9.148, 0.026], [7.369, 5.517, 4.138], [6.084, 2.539, 0.219], [4.079, 2.777, 6.557], [1.661, 0.783, 1.78], [0.391, 6.494, 0.687], [9.035, 4.764, 2.038], [9.864, 1.488, 10.081], [2.139, 5.18, 6.866], [7.939, 6.933, 10.343]], "Sn": [[7.423, 3.767, 3.02], [1.079, 8.13, 4.486], [7.925, 1.932, 10.449], [2.54, 3.375, 7.743], [8.072, 8.852, 3.845], [4.798, 4.09, 0.156], [6.315, 7.128, 9.187], [6.347, 5.832, 5.942], [3.079, 9.959, 9.095], [10.278, 2.812, 5.533], [2.35, 2.365, 2.838]], "Zn": [[3.165, 5.876, 2.512], [2.91, 10.058, 1.872], [3.3, 7.265, 10.407], [4.943, 1.021, 0.475], [6.532, 10.578, 8.876], [5.329, 0.807, 3.46], [1.372, 4.901, 0.154], [10.428, 6.054, 2.498], [0.912, 8.143, 7.763], [9.794, 7.25, 10.263], [8.539, 9.653, 0.969], [1.751, 5.09, 4.878], [3.396, 6.834, 6.951], [9.804, 10.328, 6.259], [0.873, 8.42, 1.017], [7.389, 1.736, 6.446], [4.512, 3.614, 4.779], [10.134, 3.04, 2.065], [0.376, 0.057, 3.184], [9.268, 6.096, 5.065], [4.138, 0.849, 6.03], [8.273, 1.019, 3.366], [6.51, 9.378, 6.262], [6.386, 6.529, 2.628], [5.556, 2.896, 8.064], [0.154, 5.573, 7.249], [7.824, 5.141, 0.3], [8.102, 4.391, 7.993], [10.309, 2.977, 8.993], [5.513, 8.784, 1.353], [10.71, 10.617, 9.611], [4.443, 7.632, 4.404], [8.823, 7.901, 7.463], [1.423, 0.284, 6.626], [1.882, 2.019, 0.044]]}}, "structure_relaxed_by_dft": {"cubic_cell_side_angstrom": 10.718, "positions_angstrom": {"O": [[10.523, 4.62, 4.71], [0.578, 10.027, 5.026], [2.874, 7.949, 5.378], [9.871, 3.91, 7.252], [2.564, 9.013, 0.161], [3.593, 2.562, 1.084], [3.455, 1.152, 4.088], [8.289, 2.207, 1.781], [7.098, 8.753, 8.141], [1.071, 3.383, 1.368], [0.271, 7.139, 6.059], [3.112, 10.301, 7.081], [4.713, 0.171, 9.47], [8.565, 3.847, 9.775], [9.66, 7.457, 3.717], [7.277, 8.176, 2.049], [9.244, 1.361, 6.499], [3.261, 5.482, 0.514], [0.364, 2.059, 3.712], [5.267, 6.702, 7.424], [4.551, 5.572, 5.031], [10.227, 6.933, 8.463], [0.104, 9.829, 7.77], [1.47, 9.011, 2.733], [1.472, 6.354, 3.392], [1.253, 2.226, 6.556], [6.183, 4.816, 1.651], [8.474, 8.965, 5.805], [9.254, 10.135, 2.773], [4.772, 10.426, 1.876], [1.286, 3.694, 9.29], [8.106, 6.141, 6.796], [4.003, 3.37, 9.096], [7.11, 1.748, 8.481], [6.291, 7.842, 4.934], [5.779, 2.702, 3.642], [8.385, 2.641, 4.45], [1.775, 0.685, 9.365], [2.907, 4.078, 3.613], [6.01, 5.165, 9.672], [4.523, 7.279, 2.474], [7.312, 10.707, 10.694], [2.688, 7.858, 8.514], [5.948, 0.432, 6.484], [5.042, 8.076, 10.282], [6.876, 10.464, 3.961], [6.64, 3.87, 6.691], [10.114, 9.104, 0.035], [7.356, 5.49, 4.125], [6.069, 2.545, 0.23], [4.06, 2.732, 6.53], [1.649, 0.768, 1.736], [0.395, 6.46, 0.715], [8.968, 4.726, 2.007], [9.849, 1.495, 10.082], [2.144, 5.136, 6.841], [7.875, 6.942, 10.32]], "Sn": [[7.374, 3.743, 3.013], [1.058, 8.087, 4.471], [7.895, 1.926, 10.398], [2.532, 3.329, 7.715], [8.041, 8.771, 3.824], [4.773, 4.078, 0.167], [6.285, 7.112, 9.121], [6.314, 5.814, 5.898], [3.088, 9.9, 9.051], [10.226, 2.79, 5.487], [2.33, 2.344, 2.812]], "Zn": [[3.159, 5.842, 2.515], [2.926, 10.009, 1.903], [3.292, 7.231, 10.379], [4.915, 1.03, 0.461], [6.504, 10.555, 8.789], [5.304, 0.784, 3.454], [1.36, 4.883, 0.146], [10.38, 5.971, 2.524], [0.92, 8.1, 7.727], [9.734, 7.203, 10.257], [8.487, 9.58, 0.95], [1.723, 5.058, 4.87], [3.377, 6.803, 6.905], [9.714, 10.304, 6.212], [0.892, 8.375, 1.02], [7.342, 1.819, 6.312], [4.478, 3.594, 4.781], [10.073, 2.996, 2.026], [0.373, 0.042, 3.146], [9.271, 6.068, 5.119], [4.108, 0.81, 5.984], [8.221, 0.984, 3.346], [6.496, 9.36, 6.209], [6.341, 6.5, 2.627], [5.528, 2.837, 8.032], [0.21, 5.524, 7.333], [7.777, 5.13, 0.304], [8.048, 4.381, 7.955], [10.239, 2.941, 8.905], [5.52, 8.756, 1.303], [10.657, 10.561, 9.562], [4.402, 7.633, 4.358], [8.808, 7.883, 7.466], [1.409, 0.266, 6.606], [1.823, 1.996, 0.029]]}}, "run_times": ["r²SCAN response to a field in our DFT code, 4 runs (101 to 103 atoms): 28 to 36 s each on one H100."]}